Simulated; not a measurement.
{"formula": "BaFeSn2F8", "space_group": "P-1", "property": "Mössbauer parameters", "of": {"nucleus": "119Sn"}, "method": {"name": "r²SCAN", "program": "dft", "known_error": "In our tests its isomer shifts missed 27 measured ones by 0.12 mm/s on average, and its splittings were typically a quarter off, and too large for tin(II)."}, "notes": ["The parameters are for atoms at rest. Velocities are for the γ ray of 23.87 keV. They are calculated without the U, on the structure and in the magnetic order that r²SCAN+U gave. The splitting has the sign of eQVzz, for the excited level's tabulated quadrupole moment Q of −132 mb (Stone, IAEA, INDC(NDS)-0833, 2021).", "The hyperfine field rests on the calculated magnetic order, leaves out its orbital and dipolar parts, and isn't given as a value. At Sb in Pd₂MnSb it was 15% too large (Phys. Rev. C 13, OSTI 7362589).", "The isomer shift is against CaSnO₃ or SnO₂, from the density at the nucleus by a straight line that is fitted to the measured shifts of 27 sites. How well it ranks similar crystals hasn't been tested.", "Spin–orbit coupling is left out, which can move the gradients at and beside Sn. In our tests it moved some heavy elements' by next to nothing, and Bi's in Bi₂Se₃ by over half.", "The gradients are those of the magnetic state, whose order, uneven filling of the orbitals or slight distortion can give a site a gradient or an asymmetry that the structure's symmetry forbids.", "The remaining notes are on the crystal's structure and ground state.", "In our tests on five chlorides and bromides, the gap in r²SCAN with a U was up to 1.5 eV too narrow. We have tested no fluoride, whose gap may be several eV too narrow.", "r²SCAN+U can choose the wrong magnetic order, or give one to a crystal that really has none."], "caution": "The crystal's structure or ground state is in some doubt; see the notes after the results.", "values": {"sites": {"Sn": {"isomer_shift_mm_per_s": 3.36, "quadrupole_splitting_mm_per_s": 1.72, "Vzz_1e21_V_per_m2": -20.6, "asymmetry": 0.23, "Vzz_axis": "at 24° to its shortest bond (to F)", "contact_hyperfine_field_T": null}}}, "structure": {"cell": {"a": 4.797, "b": 5.232, "c": 7.884, "alpha": 90.58, "beta": 98.59, "gamma": 89.96}, "sites": [["Ba", "1a", 0, 0, 0], ["Fe", "1b", 0, 0, 0.5], ["Sn", "2i", 0.4357, 0.5241, 0.2642], ["F", "2i", 0.1882, 0.2357, 0.7153], ["F", "2i", 0.186, 0.1522, 0.3196], ["F", "2i", 0.3034, 0.6743, 0.5466], ["F", "2i", 0.435, 0.7513, 0.9097]], "relaxed_in": "r²SCAN+U (U = 2.5 eV on Fe)", "starting_structure": "a calculated one from the Alexandria database"}, "ground_state": {"method": "r²SCAN+U", "program": "dft", "energy_above_hull_meV_per_atom": 79, "magnetic_order": "ferromagnetic", "kind_of_order_is_decided_in_this_method": false}, "notes_on_the_results": {"notes": ["At Sn the calculation gives a contact hyperfine field of −2.3 T, counted as positive along the crystal's net spin moment.", "By Löwdin's projections, Sn's valence shell holds 1.65 s and 1.16 p electrons, of which the p orbital along the axis of Vzz holds 0.52 electrons, and the two across it 0.32 each on average. These counts move charge from anions to cations, so they compare only between sites with like neighbours, and to about 0.03 electron. In our tests an imbalance of under 0.2 electron followed the gradient poorly. In a few test crystals an s electron was worth about +3.6 mm/s of shift, and a p electron −0.4.", "The remaining notes are on the crystal's structure and ground state.", "The magnetic order is undecided, since the lowest states are too close to rank with confidence.", "The gap depends on the order: in r²SCAN+U and on the same k-points, another state, with opposed spins and no net moment, has a gap that is 0.07 eV wider.", "The electrons with a U may settle in several states, and this is the lowest that a search found in this cell."]}, "run_times": {"this_property": ["r²SCAN single point (12 atoms, 48 k-points, spin-polarised): 44 s on 4 vCPUs (AMD EPYC).", "r²SCAN single point, 2 runs (12 atoms, 192 k-points, spin-polarised): 39 to 47 s each on 16 vCPUs (AMD EPYC).", "r²SCAN single point with electric field gradients (12 atoms, 192 k-points, spin-polarised): 35 s on 16 vCPUs (AMD EPYC).", "Together these used 35 vCPU-minutes."]}}